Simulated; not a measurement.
{"formula": "CrGeSe4", "space_group": "C2/m", "property": "orbital make-up of the electronic states", "method": {"name": "r²SCAN+rVV10, with Löwdin's projections of the states", "program": "our DFT code", "known_error": "In our tests on 61 crystals, our DFT code and VASP agreed within 0.05 eV on a centre and 1 point on a share nine times in ten, but another choice of orbitals often changes a share by 10 to 60% of itself, and typically moves a centre by 0.1 eV, or by 0.3 for an early metal's d and 0.7 for a metal's p."}, "notes": ["Our DFT code projects the states on free atoms' orbitals, made orthogonal by Löwdin's method, and our own script averages over energy, so counts and shares are approximate.", "A shell's centre is the mean energy of the middle 80% of its filled states, over all its element's atoms, and its marks are the means around their 10% and 90% points. Its count includes its share of the bonds, so a formally empty shell has one too.", "Energies are from the Fermi level, and states are counted down to −17 eV. A shell may have gaps between its marks, so its centre is a mean and needn't be a level. Weight in a distant band can pull a mark far out, and the centre too.", "Densities of states are of both spins, and are converged to about 5%, except beside narrow peaks and in dips. Those at the Fermi level are averaged over about 0.1 eV, so beside a steep edge they take in its tail.", "The rest of the states lies in shells that aren't named, such as most elements' outer s, or in no orbital, as between the atoms. Most metals' empty p shells aren't projected on, so their neighbours' counts and shares take in part of that weight.", "These states are calculated without spin–orbit coupling, which would split Se 4p.", "The remaining notes are on the crystal's structure and ground state.", "Without a U, r²SCAN+rVV10 can turn an insulating sulfide or selenide with moments into a metal, as r²SCAN did GaV₄S₈ in our tests, though most such metals had no gap in HSE06 either.", "r²SCAN+rVV10 can give a metal moments that are too large, or that the real one lacks, and can choose the wrong order."], "values": {"filled_shells": {"Cr 3d": {"electrons_per_atom": 4.8, "centre_eV": -1.95, "lower_mark_eV": -4.8, "upper_mark_eV": -0.6}, "Ge 4s": {"electrons_per_atom": 1.4, "centre_eV": -8.85, "lower_mark_eV": -14.3, "upper_mark_eV": -4.7}, "Ge 4p": {"electrons_per_atom": 2.3, "centre_eV": null, "lower_mark_eV": null, "upper_mark_eV": -1.7}, "Se 4p": {"electrons_per_atom": 4.3, "centre_eV": -2.49, "lower_mark_eV": -5.3, "upper_mark_eV": -0.5}}, "states_at_the_fermi_level_per_eV_per_atom": 0.43, "mean_states_per_eV_per_atom_in_ranges_from_the_fermi_level": {"−1.5 to 0 eV": 0.84, "−0.3 to 0 eV": 0.52, "0 to 0.3 eV": 0.37, "0 to 1.5 eV": 0.19}, "shares_at_the_fermi_level_percent": {"Se 4p": 82, "Cr 3d": 13, "Ge 4p": 2, "the rest": 3}, "states_at_the_fermi_level_per_eV_per_atom_of_its_element": {"Cr 3d": 0.33, "Ge 4s": 0.008, "Ge 4p": 0.055, "Se 4p": 0.53}}, "structure": {"cell": {"a": 12.011, "b": 3.482, "c": 6.366, "beta": 101.13}, "sites": [["Cr", "2a", 0, 0, 0], ["Ge", "2d", 0, 0.5, 0.5], ["Se", "4i", 0.124, 0, 0.3617], ["Se", "4i", 0.3782, 0, 0.126]], "relaxed_in": "r²SCAN+rVV10", "starting_structure": "a calculated one from the Alexandria database"}, "ground_state": {"method": "r²SCAN+rVV10", "program": "our DFT code", "energy_above_hull_meV_per_atom": 90, "magnetic_order": "antiferromagnetic"}, "notes_on_the_results": {"notes": ["Part of Ge 4p lies far down, among the s bands, which pull its lower mark down to −13.2 eV, and can pull its centre too, which comes out at −5.70 eV, so neither is given as a value.", "Within 1.5 eV of the Fermi level the density of states, per eV and atom and averaged over about 0.1 eV, is highest (1.10) at the lower end of that range. Within 1.5 eV of the Fermi level it is lowest (0.063) at +1.05 eV."]}, "run_times": {"this_property": ["Our DFT code, r²SCAN+rVV10 single point with density of states (12 atoms, 363 k-points, 2,400-point k-mesh for the density of states, spin-polarised): 9.3 min on 16 vCPUs (Intel Xeon)."]}}